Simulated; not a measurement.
{"formula": "Ca5Au2N4", "space_group": "P4/ncc", "property": "elastic stiffness", "method": {"name": "r²SCAN, from the stresses under strains of about 1% with the atoms relaxed, at 0 K", "program": "dft", "known_error": "In our tests of r²SCAN on semiconductors and insulators without moments, the bulk modulus was typically 6% from the measured one (167 crystals), and the shear modulus 4%, mostly too high (57)."}, "notes": ["The constants are the independent ones, in Voigt's notation, with x along a and y in the plane of a and b.", "The first three moduli are a polycrystal's, as Hill's means of Reuss's and Voigt's bounds, and they give the sound speeds and the Debye temperature. The hydrostatic bulk modulus is a single crystal's, in the limit of zero pressure. The minimum conductivity is Cahill's estimate of what vibrations alone would carry in the same solid fully disordered, at high temperature, and isn't the crystal's.", "An elastically stable crystal can still have unstable vibrations.", "The values leave out spin–orbit coupling."], "structure": {"origin_choice": 2, "cell": {"a": 7.946, "c": 13.075}, "sites": [["Ca", "4c", 0.25, 0.25, 0.1325], ["Ca", "16g", 0.0767, 0.6338, 0.0855], ["Au", "8f", 0.092, 0.908, 0.25], ["N", "16g", 0.0505, 0.6382, 0.9045]], "relaxed_in": "r²SCAN", "starting_structure": "a calculated one from the Materials Project"}, "values": {"bulk_modulus_GPa": 72.3, "shear_modulus_GPa": 34.7, "young_modulus_GPa": 89.8, "poisson_ratio": 0.29, "elastically_stable": true, "elastic_constants_GPa": {"C11": 103, "C12": 53.4, "C13": 42.8, "C33": 178, "C44": 29.5, "C66": 40.7}, "density_g_per_cm3": 5.23, "hydrostatic_bulk_modulus_GPa": 70.9, "bulk_modulus_bounds_GPa": [70.9, 73.6], "shear_modulus_bounds_GPa": [33.2, 36.3], "universal_anisotropy_index": 0.52, "bulk_over_shear_modulus": 2.08, "young_moduli_along_x_y_z_GPa": [72.9, 72.9, 155], "linear_compressibilities_along_x_y_z_per_TPa": [5.59, 5.59, 2.92], "longitudinal_sound_speed_km_per_s": 4.76, "transverse_sound_speed_km_per_s": 2.58, "mean_sound_speed_km_per_s": 2.88, "debye_temperature_K": 322, "minimum_lattice_thermal_conductivity_W_per_m_K": 0.78}, "ground_state": {"method": "r²SCAN", "program": "dft", "energy_above_hull_meV_per_atom": 20, "magnetic_order": "none"}, "notes_on_the_results": {"notes": ["The remaining notes are on the crystal's structure and ground state.", "At its size, the gap in r²SCAN is typically 20 to 40% too narrow, by our tests, and can be under half the real one."]}, "run_times": {"this_property": ["r²SCAN relaxation in a fixed cell for the elastic constants, 4 runs (44 atoms, 64 k-points, 4 steps): 45 s to 1.9 min each on 16 vCPUs, summing to 5.2 min.", "r²SCAN relaxation in a fixed cell for the elastic constants (44 atoms, 64 k-points, 1 step): 49 s on 4 vCPUs (AMD EPYC).", "Together these used 87 vCPU-minutes."]}}